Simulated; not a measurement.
{"formula": "Ca2Rh2Ga3Sn", "space_group": "Cm", "property": "surface energy and work function", "of": {"face": "(0 0 1)", "terminations": ["Ga, with Rh at 1.42 Å beneath it as cut", "Sn, with CaRh at 1.48 Å beneath it as cut"]}, "method": {"name": "r²SCAN on a slab", "program": "dft", "known_error": "In our r²SCAN tests, work functions were 0.2 eV too low on average and up to 0.7 (37 faces of 16 crystals), and five elements' mean surface energies within 21% of measurement; compounds' are untested."}, "notes": ["The surface stress is rough: in our test on one face of a metal, it went from 0.8 to 1.9 N/m with the mesh and the thickness.", "The slab's two sides differ, so its energy and stress are their means, and any pair of numbers is in the order of the terminations.", "The slab is bare and stoichiometric. A learned potential (PET-OMat) chose its cut and starting positions, from which r²SCAN relaxed it, with its middle held. A reconstruction may have been missed, and no other thickness was tried.", "The values leave out spin–orbit coupling."], "structure": {"cell": {"a": 10.474, "b": 4.225, "c": 7.151, "beta": 90.23}, "sites": [["Ca", "2a", 0, 0, 0], ["Ca", "2a", 0.1297, 0, 0.5221], ["Rh", "2a", 0.2725, 0, 0.0119], ["Rh", "2a", 0.8475, 0, 0.5263], ["Ga", "2a", 0.4035, 0, 0.7143], ["Ga", "2a", 0.7172, 0, 0.8257], ["Ga", "2a", 0.7204, 0, 0.2098], ["Sn", "2a", 0.4203, 0, 0.3171]], "relaxed_in": "r²SCAN", "starting_structure": "a calculated one from the Open Quantum Materials Database", "slab": {"atoms": 16, "thickness_A": 14.3, "surface_cell": {"a": 4.23, "b": 5.65, "gamma": 112.0}}}, "values": {"mean_surface_energy_J_per_m2": 1.08, "work_function_eV": [4.15, 4.25], "mean_tensile_surface_stress_averaged_over_directions_N_per_m": 0.9, "outer_atoms_move_out_from_slab_middle_A": [{"Ga": -0.16}, {"Sn": -0.02}]}, "ground_state": {"method": "r²SCAN", "program": "dft", "energy_above_hull_meV_per_atom": 41, "magnetic_order": "none"}, "notes_on_the_results": {"notes": ["The cut breaks 13.6 Ga–Sn (3.07 to 3.24 Å), 9.0 Ca–Ga (3.22 Å), 9.0 Ca–Sn (3.21 Å), 4.5 Rh–Ga (2.62 Å) and 4.5 Rh–Sn (2.67 Å) bonds per nm², for the two new faces together.", "Another cut of this face gives 1.12 J/m², as the mean of its two sides."]}, "run_times": {"this_property": ["The learned potential PET-OMat, first guess at the structure, which DFT may not use (8 atoms): 12 s on 4 vCPUs (AMD EPYC).", "The learned potential PET-OMat, screening and relaxations of candidate slabs, 3 runs (at most 112 atoms): from 38 s (1 face) to 4.8 min (14 faces) on 16 vCPUs, summing to 6.5 min.", "r²SCAN relaxation in a fixed cell, 4 runs (cell with vacuum): from 23 s (16 atoms, 81 k-points, 6 steps) to 2.1 min (40 atoms, 24 k-points, 7 steps) on 16 vCPUs, summing to 3.9 min.", "r²SCAN single point, 7 runs: from 15 s (8 atoms, 1,352 k-points) to 2.2 min (40 atoms, 48 k-points, cell with vacuum) on 16 vCPUs, summing to 7.7 min.", "Together these used 4.8 vCPU-hours.", "These runs were for 4 cuts of its faces together."]}}